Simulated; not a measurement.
{"title": "A matched pair for the selective deposition of Co: CCTBA, with BuSH as the inhibitor, on TiN(100) and on SiO₂", "precursor": "CCTBA [dicobalt hexacarbonyl tert-butylacetylene]", "inhibitor": "BuSH [butanethiol]", "co-reactant": "H₂ [hydrogen]", "series": ["Selective deposition: CCTBA [dicobalt hexacarbonyl tert-butylacetylene], after BuSH [butanethiol], on two surfaces. The first is each member in turn, and the second is amorphous SiO₂ with 4.1 OH per nm²", "Selective deposition: each precursor, after BuSH [butanethiol], on two surfaces. The first is bare TiN(100), and the second is amorphous SiO₂ with 4.1 OH per nm²"], "method": "Plane-wave PAW DFT, on periodic slabs. Learned potentials quenched any glass and proposed the poses and paths, and r²SCAN+rVV10 refined the lowest, so it gives the structures, bond lengths and charges. The other functionals' energies are single points on those structures, with hybrids only where the slab has a gap. A lower pose or path may exist, and only a few sorts of first reaction were searched. On a layer those were up to three sorts at what is left of the surface, and one attack on the inhibitor.", "known_errors": "Such calculations failed our test of whether they predict a measured selectivity. A kinetic rule, which we fixed beforehand, turned their energies into a call of growth on one surface, on the other, or with no selectivity. It was right for 22 of 50 published cases (44%), where always saying “no selectivity” is right for 25. Of the 25 selective cases it got 6 and had 3 backwards, and it called 9 of the other 25 selective. Where all the functionals agreed it was right for 19 of 38. On 24 further cases it got 11, as does that same guess. This tests the slabs, the energies and that rule together, and says nothing of any one energy's accuracy. The simpler comparisons of rates that are given here weren't tested themselves, and neither they nor the methods' agreement should be read as a forecast of whether or where a film grows. Each surface is one small, ideal patch, which is taken to stay as it is. A rate is that of the most reactive site that was found, however scarce, so a face with few such sites can seem as reactive as one with many. Steps, grain boundaries, dirt, later reactions, the precursor's decomposition in the gas and the growth of nuclei are left out, so a ratio of first steps' rates isn't a film's selectivity. This method's transition states missed our check against measurements: r²SCAN+rVV10 put 18 of 19, mostly of small molecules on silicon and metals, lower against the gas than experiments do, and was off by 0.38 eV on average (76% of their mean size, or 3.7 decades in a rate at 250 °C), and rev-vdW-DF2 by 0.30 eV (59%). A second check judged r²SCAN+rVV10's mean errors by pass marks that we fixed beforehand. Its measurements are mostly of small molecules, and its desorptions mostly of weakly bound ones, near 200 K. The 55 free-energy barriers to desorption from metals were 22% off, mostly too high, which passes, but is no better than guessing one value for all (rev-vdW-DF2 was 30% off, mostly too low, and misses). Without Au and Ag r²SCAN+rVV10's error is 32%, which would miss. The 31 on bare oxides and graphite were 18% off, which passes (rev-vdW-DF2 was 29% off, and misses). The 20 prefactors of desorption were 1.5 decades off, mostly too high, which only just passes, but is no better than guessing one value for all. The 16 free-energy barriers to a first reaction on metals were 26% off, mostly too low, which misses (rev-vdW-DF2 was 26% off, mostly too low, and misses). The 14 free-energy barriers to a layer's decomposition on metals were 51% off, mostly too high, which misses, and is no better than guessing one value for all (rev-vdW-DF2 was 50% off, and misses). The worst was four times too high, in a perfect layer that left its fragments no free site, and 3 more layers gave no value. The 10 chances that a precursor reacts at a collision were 4.2 decades off, too high in 8, which misses, and is no better than guessing one value for all (rev-vdW-DF2 was 4.0 decades off, too high in 8, and misses). About half of those references are our estimates from the dose that saturates a face, whereas the calculation is for its best site. The 12 chances that H₂ or CH₄ reacts at a collision with a metal were 1.6 decades off, too high in 12, which passes (rev-vdW-DF2 was 1.0 decades off, too high in 10, and passes). The 43 full layers' densities were 27% off, which misses. On metals the outcome was right for 42 of 43 molecules that react on heating, and 18 of 27 that leave whole, which misses. Another 5 of its slowest cases hadn't ended. No rate was checked for a precursor of Mo, Ru or Hf, on a native oxide, or for any precursor on a layer. The SiO₂ slab isn't in its lowest form. The values here count from the slab as it was prepared, unless they say otherwise.", "definitions": "Energies are electronic ones, in eV, with no zero-point term. A binding energy, a top and a reaction energy count from the surface and the molecule apart, and are negative where they lie lower. A reaction's top is its highest saddle, or what stands in for one, and its products may lie higher still. Its barrier is that top above the whole molecule's bound state, as it's given. No barrier was searched between that state and the gas or a path's start, so the desorption barrier is taken as the binding's size. A reaction's values are those of the site where its path was followed, and its product may lie lower at another. A table of the fastest reaction's rates takes each method's own fastest at each temperature. But on a layer each reaction's way in from the gas was followed too, and gives the top where it's the harder step. A layer's loss counts from the intact layer, with any co-reactant apart. It's that of one of the better-held molecules, so a weaker one may go sooner, and the last ones later. A method that has no value for it is given r²SCAN+rVV10's in the fates. Those and the uptakes are a freshly dosed layer's, before any co-reactant. A star marks what is bound to the surface, and ·H a molecule or ligand that has taken up a hydrogen.", "rates": {"about": "Rates are by transition-state theory, from each named method's energies on r²SCAN+rVV10's structures, with a value for each temperature. The spread is the range of the methods' logarithms. rev-vdW-DF2 and optB88-vdW are close kin, so their agreement shows little. Gases are ideal, with their translation, rigid rotation, symmetry number and spin. Calculated vibrations are r²SCAN+rVV10's harmonic ones, of the whole molecule and of the surface's light atoms that it engages. A small imaginary one counts as real, and any under 50 cm⁻¹ is raised to that. Estimated vibrations come from a rule of ours, which turns a gas's rigid motions into soft vibrations and is fitted to calculated ones, so their prefactors are only typical ones. On 919 calculated states, most of them outside that fit, it misses the free energy's thermal part by 12% on average (about 13-fold in a rate at 280 °C), and by far more with bulky ligands, so it's shifted to match a like calculated state where there is one. For a bulky precursor that is bonded or reacting on an insulator's layer, that shift instead comes from fits of ours to how tightly its structure is held, made on about 4,000 calculated states. With each face left out in turn, they miss those states' thermal part by 5% on average (about threefold in a rate at 250 °C). They're less sure in the most crowded states, and at a top that is no saddle. On a conductor's layer the same fits are used, and are less sure, since they were made on insulators. They're corrected there by half of their mean miss on the clean face, for that precursor or else for others. Every site is taken to cover 0.2 nm², to match the calculated one, to ignore its neighbours and to trap each molecule that strikes it while it's empty. Desorption follows from that by detailed balance. “At once” marks a constant over kT/h, about 10¹³ s⁻¹, where this theory fails and no spread is given. A reaction's rate is how fast an unreacted site is converted for good, if that were its only reaction. A product can fall back until its by-product leaves, or until a further step uses it up, which is assumed to take a second. Only the time that a site spends unreacted is counted, so a rate can exceed that step's. A layer's group that leaves as a molecule counts as lost only once it's in the gas. An H atom that splits off an arriving molecule on a metal is assumed not to return. The rate includes the wait for a molecule, so it can't exceed the collisions, and methods that all reach that limit may still differ on the barrier. Tunnelling, other conformers and a weakly bound molecule's free gliding are left out, so the spread isn't the whole error. These are single steps on an ideal face, and not rates of growth.", "celsius": [150, 250, 350], "pressures_Pa": {"precursor": 10, "inhibitor": 100, "co-reactant": 100}}, "surfaces": {"TiN(100)": {"is": "bare TiN(100)", "work_function_eV": {"r²SCAN+rVV10": 2.79}}, "SiO₂": {"is": "amorphous SiO₂ with 4.1 OH per nm²", "note": "This is one patch of 1.5 nm² of one glass, whose sites differ from each other and from other patches'. It has strained small rings, and hollows about 5 Å deep.", "slab's_band_edges_from_the_vacuum_eV": {"r²SCAN+rVV10": {"highest_filled": -8.15, "lowest_empty": -1.93}, "HSE06-D3(BJ)": {"highest_filled": -9.09, "lowest_empty": -1.75}}}}, "precursor_on_the_clean_surfaces": {"SiO₂": {"cell": "1.45 nm², 101 atoms before the gas, 1×1 k-points and 540 eV", "whole_molecule": {"held_by": "2 hydrogen bonds between its O and the face's H", "shortest_distances_Å": {"its O to the face's H": 2.08}, "bader_charge_of_the_bound_molecule_e": 0.0, "binding_energy_eV": {"r²SCAN+rVV10": -1.11, "rev-vdW-DF2": -0.89, "optB88-vdW": -1.36, "HSE06-D3(BJ)": -1.17, "ωB97M-V": -1.16, "spread": "0.47 eV (42%)"}, "vibrations": "calculated", "desorption": {"log10_prefactor_per_second_at_250_C": 19.5, "log10_rate_constant_per_second": {"r²SCAN+rVV10": [7.7, 9.9, 11.5], "rev-vdW-DF2": [10.2, 12.0, "at once"], "optB88-vdW": [4.7, 7.5, 9.4], "HSE06-D3(BJ)": [7.0, 9.4, 11.0], "ωB97M-V": [7.1, 9.5, 11.1], "spread": [5.5, 4.5, null]}}}, "fastest_reaction_by_r²SCAN+rVV10_at_250_C": {"equation": "CCTBA → Co₂(CO)₅(C₆H₁₀)* + CO", "doubts": ["Its top is the highest structure on the lowest way through all that DFT's search calculated, and may be no true saddle.", "Some of these results are doubtful; see the notes after them."], "sort": "loss of its CO to the gas", "lengths_at_its_top_Å": {"Co–C, parting": 3.62, "Co–O, forming": 3.87}, "reaction_energy_with_the_by_product_in_the_gas_eV": {"r²SCAN+rVV10": 0.64, "rev-vdW-DF2": 0.72, "optB88-vdW": 0.42, "HSE06-D3(BJ)": 0.54, "ωB97M-V": 0.4, "spread": "0.32 eV (50%)"}, "the_same_with_the_product_settled_to_a_lower_form_which_the_rates_do_not_use_eV": {"r²SCAN+rVV10": 0.29, "rev-vdW-DF2": 0.41, "optB88-vdW": -0.07, "HSE06-D3(BJ)": 0.12, "ωB97M-V": -0.03, "spread": "0.48 eV (166%)"}, "desorption_barrier_of_the_by_product_eV": {"r²SCAN+rVV10": 0.25, "rev-vdW-DF2": 0.21, "optB88-vdW": 0.34, "HSE06-D3(BJ)": 0.27, "ωB97M-V": 0.27, "spread": "0.13 eV (52%)"}, "vibrations": "calculated and estimated", "log10_prefactor_per_second_at_250_C": 15.2, "notes_on_the_results": {"doubts": ["An approximate top stands in for its transition state, so its rate is rough.", "Its top has no imaginary vibration among the atoms that were moved, so it's very flat, or needs more of the face to move."]}}, "other_reactions": [{"equation": "O–H* + CCTBA → O–Co₂(CO)₆(C₆H₁₀·H)*", "notes_on_the_results": {"doubts": ["At 250 °C its product mostly falls back."]}}]}}, "inhibitor_on_the_clean_surfaces": {"TiN(100)": {"cell": "1.16 nm², 104 atoms before the gas, 3×3 k-points and 510 eV", "whole_molecule": {"held_by": "1 bond between its S and the face's Ti", "shortest_distances_Å": {"its S to the face's Ti": 2.68}, "bader_charge_of_the_bound_molecule_e": -0.04, "binding_energy_eV": {"r²SCAN+rVV10": -1.06, "rev-vdW-DF2": -0.93, "optB88-vdW": -1.07, "spread": "0.14 eV (13%)"}, "vibrations": "calculated", "desorption": {"log10_prefactor_per_second_at_250_C": 17.6, "log10_rate_constant_per_second": {"r²SCAN+rVV10": [6.0, 8.3, 9.8], "rev-vdW-DF2": [7.6, 9.6, 10.8], "optB88-vdW": [5.9, 8.2, 9.7], "spread": [1.7, 1.4, 1.1]}}}, "fastest_reaction_by_r²SCAN+rVV10_at_250_C": {"equation": "BuSH → SBu* + H*, by S–H scission, with the H going to the face's N", "doubts": ["Some of these results are doubtful; see the notes after them."], "sort": "scission of its S–H bond at the face's N", "lengths_at_its_top_Å": {"S–H, parting": 1.55, "H–N, forming": 1.45}, "bader_charge_of_the_gas's_atoms_at_its_end_e": -0.27, "vibrations": "calculated and estimated", "log10_prefactor_per_second_at_250_C": 13.4, "notes_on_the_results": {"doubts": ["By r²SCAN+rVV10 at 250 °C its H could return within a second, so its rate holds only if that H is carried off."]}}, "other_reactions": [{"equation": "BuSH → SBu* + H*, by S–H scission, on the face's metal atoms"}, {"equation": "BuSH → SH* + C₄H₉*"}]}, "SiO₂": {"cell": "1.45 nm², 101 atoms before the gas, 1×1 k-points and 540 eV", "whole_molecule": {"held_by": "2 hydrogen bonds between its S and the face's H", "shortest_distances_Å": {"its S to the face's H": 2.17}, "bader_charge_of_the_bound_molecule_e": 0.09, "binding_energy_eV": {"r²SCAN+rVV10": -0.94, "rev-vdW-DF2": -0.9, "optB88-vdW": -1.14, "HSE06-D3(BJ)": -1.03, "ωB97M-V": -0.94, "spread": "0.24 eV (26%)"}, "vibrations": "calculated", "desorption": {"log10_prefactor_per_second_at_250_C": 17.4, "log10_rate_constant_per_second": {"r²SCAN+rVV10": [7.6, 9.5, 10.8], "rev-vdW-DF2": [8.1, 9.9, 11.1], "optB88-vdW": [5.2, 7.5, 9.1], "HSE06-D3(BJ)": [6.5, 8.6, 10.0], "ωB97M-V": [7.6, 9.5, 10.8], "spread": [2.9, 2.4, 2.0]}}}, "fastest_reaction_by_r²SCAN+rVV10_at_250_C": {"equation": "OH* + BuSH → SBu* + H₂O", "sort": "condensation of its S–H with the face's O–H group", "lengths_at_its_top_Å": {"S–H, parting": 1.68, "Si–O, parting": 1.74, "H–O, forming": 1.16, "Si–S, forming": 2.47}, "desorption_barrier_of_the_by_product_eV": {"r²SCAN+rVV10": 0.2, "rev-vdW-DF2": 0.06, "optB88-vdW": 0.13, "HSE06-D3(BJ)": 0.06, "ωB97M-V": 0.17, "spread": "0.14 eV (70%)"}, "vibrations": "calculated", "log10_prefactor_per_second_at_250_C": 11.9}, "other_reactions": [{"equation": "BuSH → SBu* + H*, by S–H scission, opening one of the face's Si–O bonds", "notes_on_the_results": {"doubts": ["At 250 °C its product mostly falls back.", "A path with a saddle 0.12 eV lower was passed over, for its poorer product or its other stages."]}}]}}, "inhibitor_layers": {"TiN(100)": {"form": "a layer of C₄H₉S from BuSH, held by S–Ti bonds (BuSH → C₄H₉S* + ½ H₂)", "doubts": ["Some of these results are doubtful; see the notes after them."], "molecules_in_the_cell": 10, "molecules_per_nm2": 5.6, "height_Å": 7.6, "bonds_to_the_face": {"S–Ti": {"for_each_molecule": 1.8, "mean_Å": 2.59}}, "share_of_the_face_hidden_from_above": 1.0, "widest_opening_from_above_Å": 0.1, "widest_opening_with_one_missing_Å": 0.3, "energy_of_adding_the_first_eV": {"r²SCAN+rVV10": -1.57, "rev-vdW-DF2": -1.33, "optB88-vdW": -1.49, "spread": "0.24 eV (15%)"}, "loss_by_heat": {"equation": "C₄H₉S* → C₄H₉* + S*", "doubts": ["Like thiolates on this face pass their alkyl to a neighbour's S, over far lower tops. No such path was calculated here, so the layer may go sooner than this.", "Some of these results are doubtful; see the notes after them."], "reaction_energy_eV": {"r²SCAN+rVV10": 2.25, "rev-vdW-DF2": 2.47, "optB88-vdW": 2.38, "spread": "0.22 eV (10%)"}, "vibrations": "calculated and estimated", "notes_on_the_results": {"doubts": ["By r²SCAN+rVV10 at 250 °C its product mostly falls back, so its rate of crossing is an upper limit on its decomposing by this path.", "A stretch of its way has no located saddle, and a higher one may lie there.", "In C₄H₉S* → C₄H₉* + S* nothing was followed to the gas. Its products lie where the path ended, which may be far above their lowest places. So the molecule may decompose nearly as fast as it crosses that top.", "The layer is crowded, in that its weakest molecule gains up to 0.6 eV less than a lone one in r²SCAN+rVV10. Any one molecule's loss can relieve that, so a fast loss may only thin the layer."]}}, "loss_by_H₂": {"equation": "C₄H₉S* + H₂ → BuSH + H* (one of its paths)", "doubts": ["Some of these results are doubtful; see the notes after them."], "vibrations": "calculated", "notes_on_the_results": {"doubts": ["A stretch of its way has no located saddle, and a higher one may lie there.", "This is of H₂'s binding. No bound state of the whole molecule was found.", "The layer is crowded, in that its weakest molecule gains up to 0.6 eV less than a lone one in r²SCAN+rVV10. Any one molecule's loss can relieve that, so a fast loss may only thin the layer."]}}, "notes_on_the_results": {"doubts": ["The program warned of the cell with 8 molecules (density in vacuum).", "The program warned of the cell with 10 molecules (density in vacuum).", "The program warned of the cell with 11 molecules (density in vacuum)."]}}, "SiO₂": {"form": "a layer of C₄H₉S from BuSH, held by S–Si bonds, in place of some of the face's OH (BuSH + OH* → C₄H₉S* + H₂O)", "molecules_in_the_cell": 5, "molecules_per_nm2": 3.4, "height_Å": 3.5, "bonds_to_the_face": {"S–Si": {"for_each_molecule": 1.0, "mean_Å": 2.11}}, "share_of_the_face_hidden_from_above": 0.94, "widest_opening_from_above_Å": 1.6, "widest_opening_with_one_missing_Å": 2.4, "face's_protons_left_in_the_cell": {"O–H": 1}, "energy_of_adding_the_first_eV": {"r²SCAN+rVV10": 0.24, "rev-vdW-DF2": 0.19, "optB88-vdW": 0.06, "HSE06-D3(BJ)": 0.06, "ωB97M-V": 0.2, "spread": "0.18 eV (75%)"}, "notes_on_the_results": {"doubts": ["By r²SCAN+rVV10 this form wouldn't be taken up in 100 s at 100 Pa and then stay for a second, between 100 and 300 °C, so the layer may not form.", "At 200 °C, with the inhibitor at 100 Pa and what it gives off at 0.1 Pa, this layer's free energy is about 1.7 eV a cell above that of the clean face, by r²SCAN+rVV10 and a lone molecule's thermal terms. So it would fill only with more of the inhibitor, or less of that gas."]}}}, "precursor_on_a_full_layer": {"TiN(100)": {"cell": "1.78 nm², with 300 atoms in the slab and its layer, 2×2 k-points and a cutoff of 540 eV", "not_searched": ["The clean face's reaction CCTBA → C₁₂H₉Co₂O₆* + H*, by C–H scission, with the H going to the face's N wasn't searched here."], "whole_molecule": {"held_by": "no bond or hydrogen bond, going by distances", "shortest_distances_Å": {"its H to an inhibitor's H": 2.24}, "height_of_its_Co_above_the_undisturbed_layer's_highest_heavy_atom_Å": 3.8, "bader_charge_of_the_bound_molecule_e": -0.02, "binding_energy_eV": {"r²SCAN+rVV10": -0.59, "rev-vdW-DF2": -0.51, "optB88-vdW": -0.8, "spread": "0.29 eV (49%)"}, "vibrations": "estimated", "desorption": {"log10_rate_constant_per_second": {"r²SCAN+rVV10": ["at once", "at once", "at once"], "rev-vdW-DF2": ["at once", "at once", "at once"], "optB88-vdW": [10.7, 12.3, "at once"]}}}, "notes_on_the_results": {"doubts": ["The search met a form of the layer that lies 0.61 eV below the one that it was given, and its energies count from that."]}}, "SiO₂": "It wasn't calculated, since this layer isn't shown to stay at any of these temperatures, by any of the methods."}, "precursor_on_a_layer_with_one_molecule_missing": {"TiN(100)": {"cell": "1.78 nm², with 286 atoms in the slab and its layer, 2×2 k-points and a cutoff of 540 eV", "not_searched": ["The clean face's reaction CCTBA → C₁₂H₉Co₂O₆* + H*, by C–H scission, with the H going to the face's N wasn't searched here."], "whole_molecule": {"held_by": "no bond or hydrogen bond, going by distances", "height_of_its_Co_above_the_undisturbed_layer's_highest_heavy_atom_Å": 2.2, "bader_charge_of_the_bound_molecule_e": -0.03, "binding_energy_eV": {"r²SCAN+rVV10": -0.61, "rev-vdW-DF2": -0.48, "optB88-vdW": -0.8, "spread": "0.32 eV (52%)"}, "vibrations": "estimated", "desorption": {"log10_rate_constant_per_second": {"r²SCAN+rVV10": ["at once", "at once", "at once"], "rev-vdW-DF2": ["at once", "at once", "at once"], "optB88-vdW": [10.7, 12.3, "at once"]}}}, "notes_on_the_results": {"doubts": ["The search met a form of the layer that lies 0.19 eV below the one that it was given, and its energies count from that."]}}, "SiO₂": "It wasn't calculated, since this layer isn't shown to stay at any of these temperatures, by any of the methods."}, "run_times": {"about": "Measured hours of all the calculations that this pair draws on, most of which other records share. A card is a GPU.", "programs": ["dft", "dft", "PET-MAD-S 1.6.0", "dft-python", "simple-dftd3 1.7"], "r²SCAN+rVV10": {"core_hours": 2876.96}, "rev-vdW-DF2": {"core_hours": 231.42}, "optB88-vdW": {"core_hours": 238.97}, "HSE06-D3(BJ)": {"core_hours": 45.26, "card_hours": 0.09}, "ωB97M-V": {"core_hours": 226.76, "card_hours": 0.15}, "searches, and other runs": {"core_hours": 1241.29, "card_hours": 0.27}}}